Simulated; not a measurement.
{"formula": "Ca2RuO4", "space_group": "P2_1/c", "property": "dilute substitutional solute", "of": {"solute": "Sr"}, "method": {"name": "r²SCAN supercell, relaxed in a fixed cell and corrected for its strain", "program": "dft", "known_error": "In pure non-magnetic metals, plain r²SCAN missed 22 measured heats of solution by 0.13 eV on average and up to 0.5, 32 changes of volume by 0.6 Å³ and up to 3.8, with transition metals' the worst, and 18 bindings with a vacancy by 0.07 eV and up to 0.2, and all three heats at saturation were 0.3 to 0.7 eV too high; no compound was checked; no magnet was checked in this functional."}, "notes": ["An element's sites are numbered in the order in which the structure lists them.", "The remaining notes are on the crystal's structure and ground state.", "Without a U, r²SCAN can turn an insulating oxide or halide with moments into a metal.", "r²SCAN can give a metal moments that are too large, or that the real one lacks, and can choose the wrong order."], "caution": "The crystal's structure or ground state is in some doubt; see the notes after the results.", "structure": {"cell": {"a": 6.587, "b": 5.392, "c": 5.359, "beta": 112.57}, "sites": [["Ca", "4e", 0.3018, 0.0145, 0.6794], ["Ru", "2a", 0, 0, 0], ["O", "4e", 0.04, 0.6962, 0.8229], ["O", "4e", 0.3313, 0.0541, 0.1442]], "relaxed_in": "r²SCAN", "starting_structure": "a calculated one from the Materials Project"}, "values": {"replaces": "Ca", "heat_of_solution_from_its_element_eV": -4.41, "chemical_potential_of_the_replaced_atom_for_that_heat_from_its_element_eV": -4.67, "heat_of_solution_at_saturation_eV": 0.19, "change_of_volume_Å3_per_solute_atom": 4.1}, "ground_state": {"method": "r²SCAN", "program": "dft", "energy_above_hull_meV_per_atom": 24, "magnetic_order": "ferromagnetic"}, "notes_on_the_results": {"notes": ["One atom of Sr took the place of one of Ca or Ru or O in a ferromagnetic supercell of 112 atoms that repeats every 8.5 Å, and the atoms were relaxed in the fixed cell. Each of eight unlike sites was calculated.", "Its heat of solution on Ca is −4.41 eV, counted from fcc Sr (space group Fm-3m, ferromagnetic in r²SCAN, unlike the real metal; the moments lower that metal by about 8 meV per Sr atom), so dissolving it gives off heat. By these energies the host lies above a mixture of other phases, and so can't grow in equilibrium. The conditions that those would set stand in for its growth, and of them the one that favours the solute most is taken, with a chemical potential, counted from the element at 0 K, of −4.67 eV for Ca, in equilibrium with solid CaO from the Materials Project, solid CaRuO₃ from the Materials Project and solid Ca₄Ru₂O₉ (structure by analogy). The heat would be −4.40 eV on Ca, −1.85 eV on Ru, −1.82 eV on Ru, 1.08 eV on O1, 2.13 eV on O1, 2.32 eV on O2 and 2.64 eV on O2, in the growth that favours each. So those differences needn't be site preferences. The Sr prefers the site of Ca to that of Ru by 2.56 eV where the host is grown poorest in Ca or Ru, and the site of Ca to that of Ru by 2.76 eV where it is poorest in O. At saturation the heat on Ca is 0.19 eV, with chemical potentials, counted from the elements at 0 K, of −4.41 eV for Sr and −4.47 eV for Ca, in equilibrium with elemental Ru, solid CaO from the Materials Project, solid CaRuO₃ from the Materials Project and solid Sr₃CaRu₂O₉ from the Materials Project. The higher the heat at saturation, the less dissolves. The host lies 24 meV per atom above its competing phases of other formulas, and is taken as level with them for the chemical potentials, which is a convention: setting them by the host and some of those phases could move a heat by many times that much.", "With the Sr on Ca, relaxing moves the nearest atoms: 5 O by 0.04 to 0.15 Å outwards. The Sr ends 0.11 Å off the site, and as nearest neighbours has 7 O at 2.36 to 2.83 Å. By the cell's stress and the host's bulk modulus, each atom of Sr would swell the crystal by 4.1 Å³, or 32% of a mean atom's volume. The Sr has next to no moment. It leaves the crystal's net moment as it is.", "On Ca the Sr would change the volume by +4.1 Å³, and has 6 O at 2.36 to 2.76 Å. On Ru it would change the volume by +23.6 Å³, and has 6 O at 2.27 to 2.35 Å. On Ru it would change the volume by +21.7 Å³, and has 6 O at 2.26 to 2.46 Å.", "With the Sr on O1, a check fails. Of the 71 atoms over 5.1 Å away, it moves 2 by more than the 0.5 Å that is allowed. The largest such move is Ca's 0.72 Å, so the supercell may be too small for it, or the crystal unstable. With the Sr on O1, a check fails. Of the 71 atoms over 5.1 Å away, it moves 1 by more than the 0.5 Å that is allowed. The largest such move is O's 0.77 Å, so the supercell may be too small for it, or the crystal unstable. With the Sr on O2, a check fails. Of the 72 atoms over 5.0 Å away, it moves 3 by more than the 0.5 Å that is allowed. The largest such move is O's 0.58 Å, so the supercell may be too small for it, or the crystal unstable. With the Sr on O2, a check fails. Of the 71 atoms over 5.0 Å away, it moves 1 by more than the 0.5 Å that is allowed. The largest such move is O's 0.87 Å, so the supercell may be too small for it, or the crystal unstable. That bears only on a much dearer site's figure.", "No site between the atoms was calculated. Each cell was relaxed again after the Sr had been pushed 0.3 Å off its place, so that no symmetry could hold it. That lowered the cell's energy by 0.04 eV for the lone Sr on Ru, and the results above are for that form. That relaxation also gained 0.10 eV for the lone Sr on O2 and 0.09 eV for the lone Sr on O2, but a later run or check failed there, so the results above leave that out. A lower form may still have been missed. Zero-point motion and the entropy of vibrations are left out.", "The remaining notes are on the crystal's structure and ground state.", "The crystal's relaxation began in space group Cmce with 14 atoms in the primitive cell, and didn't keep that symmetry.", "The gap depends on the magnetic order: on the k-points of the final runs in r²SCAN, an order with opposed spins at +6.4 meV per Ru has a gap of about 0.6 eV, where the given order has none.", "The ground state leaves out spin–orbit coupling, which is strong on Ru, and can change or remove the moments, and with them the order and any gap."]}, "run_times": {"this_property": ["Choice of a supercell, 2 runs: 1 to 2 s each on 16 vCPUs.", "r²SCAN single point (56 atoms, 210 k-points, spin-polarised): 16 s on one H100 GPU.", "r²SCAN single point, 4 runs (spin-polarised): from 6.7 min (56 atoms, 210 k-points) to 11 min (112 atoms, 105 k-points) on 16 vCPUs (AMD EPYC), summing to 33 min.", "r²SCAN single point, 9 runs (112 atoms, 105 k-points, spin-polarised): 7.8 to 10 min each on 32 vCPUs (AMD EPYC), summing to 86 min.", "r²SCAN relaxation in a fixed cell, 27 runs (112 atoms, 12 k-points, spin-polarised): from 2.4 min (6 steps) to 16 min (29 steps) on 16 vCPUs (AMD EPYC), summing to 2.5 h.", "Together these used 95 vCPU-hours and 16 s of an H100.", "Its runs, timed or not, include those on the perfect crystal, but not any shared ones behind its elements' energies and its competing phases."]}}